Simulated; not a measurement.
{"formula": "YPdSn", "space_group": "P-62m", "property": "plasma frequency and Fermi velocity", "method": {"name": "r²SCAN", "program": "The DFT code and BoltzTraP2 26.3.1", "known_error": "In our tests on 28 metals, its plasma frequencies missed the measured ones by 13% in the median and were mostly too high, most of all in the magnets Fe and FeSn, at 1.7 and 2.6 times the measured."}, "notes": ["BoltzTraP2 interpolated the bands from 108 irreducible k-points. The sums over the Fermi surface are at 300 K, without spin–orbit coupling. The plasma frequency is Drude's, unscreened. All electrons are taken to have one mean free path λ, which isn't calculated. Correlations that make electrons heavier are left out."], "caution": "The crystal's structure or ground state is in some doubt; see the notes after the results.", "values": {"plasma_frequency_eV": 3.02, "rms_fermi_velocity_1e5_m_per_s": 4.72, "resistivity_times_mean_free_path_1e-16_ohm_m2": 26.1, "lowest_plasma_frequency_eV": 2.56, "highest_plasma_frequency_eV": 3.77, "resistivity_times_mean_free_path_along_best_axis_1e-16_ohm_m2": 16.3, "resistivity_times_mean_free_path_along_worst_axis_1e-16_ohm_m2": 37.2}, "structure": {"cell": {"a": 7.493, "c": 4.02}, "sites": [["Y", "3f", 0.4072, 0, 0], ["Pd", "1a", 0, 0, 0], ["Pd", "2d", "1/3", "2/3", 0.5], ["Sn", "3g", 0.7427, 0, 0.5]], "relaxed_in": "r²SCAN", "starting_structure": "a calculated one from the Materials Cloud three-dimensional crystals database, as copied in the data set Massive Atomic Diversity"}, "ground_state": {"method": "r²SCAN", "program": "dft", "energy_above_hull_meV_per_atom": 5, "magnetic_order": "none"}, "notes_on_the_results": {"notes": ["The plasma frequency is 2.56 eV in the ab plane and 3.77 along c, with a root mean square of 3.02.", "The resistivity times λ is 37.2 × 10⁻¹⁶ Ω m² in the ab plane and 16.3 along c, with a harmonic mean of 26.1.", "The remaining notes are on the crystal's structure and ground state.", "The crystal lies 5 meV per atom above another structure of this formula, one from the Materials Project in space group Pnma."]}, "run_times": {"this_property": ["r²SCAN single point with band energies, 2 runs (9 atoms, 270 k-points): 26 s (bands at 56 k-points) and 34 s (bands at 108 k-points) on 4 vCPUs (AMD EPYC).", "r²SCAN single point with band energies (9 atoms, 270 k-points, bands at 320 k-points): 22 s on 16 vCPUs (AMD EPYC).", "BoltzTraP2, band interpolation and Boltzmann transport, 2 runs (9 atoms, 5 bands): 5 s (56 irreducible k-points) and 5 s (108 irreducible k-points) on 4 vCPUs (AMD EPYC).", "Together these used 11 vCPU-minutes."]}}